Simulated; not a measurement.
{"formula": "SrCaAg3", "space_group": "Cmcm", "property": "plasma frequency and Fermi velocity", "method": {"name": "r²SCAN", "program": "The DFT code and BoltzTraP2 26.3.1", "known_error": "In our tests on 28 metals, its plasma frequencies missed the measured ones by 13% in the median and were mostly too high, most of all in the magnets Fe and FeSn, at 1.7 and 2.6 times the measured."}, "notes": ["BoltzTraP2 interpolated the bands from 2415 irreducible k-points. The sums over the Fermi surface are at 300 K, without spin–orbit coupling. The plasma frequency is Drude's, unscreened. All electrons are taken to have one mean free path λ, which isn't calculated. Correlations that make electrons heavier are left out."], "values": {"plasma_frequency_eV": 4.45, "rms_fermi_velocity_1e5_m_per_s": 6.62, "resistivity_times_mean_free_path_1e-16_ohm_m2": 17.5, "lowest_plasma_frequency_eV": 3.86, "highest_plasma_frequency_eV": 5.1, "resistivity_times_mean_free_path_along_best_axis_1e-16_ohm_m2": 13.3, "resistivity_times_mean_free_path_along_worst_axis_1e-16_ohm_m2": 24.1}, "structure": {"cell": {"a": 4.083, "b": 28.073, "c": 4.672}, "sites": [["Sr", "4c", 0, 0.0743, 0.25], ["Ca", "4c", 0, 0.7933, 0.25], ["Ag", "4c", 0, 0.3769, 0.25], ["Ag", "4c", 0, 0.4747, 0.25], ["Ag", "4c", 0, 0.6781, 0.25]], "relaxed_in": "r²SCAN", "starting_structure": "a calculated one from the Alexandria database"}, "ground_state": {"method": "r²SCAN", "program": "dft", "energy_above_hull_meV_per_atom": 13, "magnetic_order": "none"}, "notes_on_the_results": {"notes": ["The plasma frequency is 5.10 eV along c, 4.30 along b and 3.86 along a, with a root mean square of 4.45. On their own k-mesh, these sums have 0.46 states per eV and atom at the Fermi level.", "The resistivity times λ is 13.3 × 10⁻¹⁶ Ω m² along c, 18.1 along b and 24.1 along a, with a harmonic mean of 17.5."]}, "run_times": {"this_property": ["r²SCAN single point with band energies, 12 runs (10 atoms, 200 k-points): from 10 s (bands at 81 k-points) to 36 s (bands at 320 k-points) on 16 vCPUs (AMD EPYC), summing to 5.5 min.", "BoltzTraP2, band interpolation and Boltzmann transport, 5 runs (10 atoms): from 6 s (6 bands, 81 irreducible k-points) to 34 s (7 bands, 2,415 irreducible k-points) on 4 vCPUs (AMD EPYC), summing to 64 s.", "Together these used 92 vCPU-minutes."]}}